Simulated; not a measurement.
{"formula": "Fr2LiInSb2", "space_group": "Ibam", "property": "relaxed structure and formation energy", "method": {"name": "r²SCAN+rVV10", "program": "dft", "known_error": "On compounds with a large volume per atom in our tests, it missed measured formation enthalpies by 0.06 eV per atom and volumes by 1.7% on average."}, "notes": ["A learned potential took the relaxation's first steps, and DFT finished it. No distortion of lower symmetry was looked for, except any that an order of spins or orbitals brings, so the crystal may be unstable against one.", "The values with spin–orbit coupling rest on a further run, with no atom moved. All the others leave it out.", "The hull is built from a list of measured and predicted phases of these elements, in the same method. Most of those were relaxed by a learned potential and then loosely by DFT, which in a few left the potential's cell as it was.", "Our list of phases has no other structure of this formula, so none was compared.", "Nearly all the compounds of Fr from which the hull is built are copies of like elements' compounds, so a missing competing phase is likelier than usual.", "Francium has no stable isotope, so this crystal is radioactive.", "Without spin–orbit coupling, a narrow gap in r²SCAN+rVV10 of a compound of Sb, Te, Hg or Tl can be too wide as well as too narrow.", "With spin–orbit coupling a gap in r²SCAN+rVV10 is usually too narrow, so it needn't be nearer the real one than the gap without."], "structure": {"cell": {"a": 7.074, "b": 17.741, "c": 7.128}, "sites": [["Fr", "8j", 0.2383, 0.1753, 0], ["Li", "4a", 0, 0, 0.25], ["In", "4b", 0.5, 0, 0.25], ["Sb", "8j", 0.2382, 0.412, 0]], "relaxed_in": "r²SCAN+rVV10", "before_relaxation": {"source": "a guess, made by putting other elements into another crystal's structure, with its cell estimated from like compounds, by learned potentials and a fit to DFT's volumes", "space_group": "Ibam", "cell": {"a": 7.146, "b": 17.72, "c": 7.267}, "sites": [["Fr", "8j", 0.2396, 0.172, 0], ["Li", "4a", 0, 0, 0.25], ["In", "4b", 0.5, 0, 0.25], ["Sb", "8j", 0.2375, 0.4096, 0]]}}, "values": {"formation_energy_eV_per_atom": -0.624, "energy_above_hull_meV_per_atom": 0, "band_gap_eV": 0.82, "gap_is_direct": false, "least_direct_gap_eV": 0.91, "density_g_per_cm3": 6.02, "volume_Å3_per_atom": 37.28, "magnetic_order": "none", "formation_energy_with_spin_orbit_eV_per_atom": -0.63, "band_gap_with_spin_orbit_eV": 0.63, "least_direct_gap_with_spin_orbit_eV": 0.72, "dimensions_of_bonding": 3, "is_polar": false, "nearest_neighbours_Å": {"In–Sb": 2.91, "Li–Sb": 3.01, "Fr–Sb": 3.86}, "neighbours": {"Fr": "5 Sb (2 at 3.86, 2 at 3.89 and 1 at 4.20 Å), 2 Li at 3.96 Å, 2 In at 4.03 Å and 4 Fr (2 at 4.42 and 2 at 4.44 Å) [1 more Sb at 4.68 Å]", "Li": "4 Sb at 3.01 Å, 2 In at 3.54 Å, 2 Li at 3.56 Å and 4 Fr at 3.96 Å", "In": "4 Sb at 2.91 Å, 2 Li at 3.54 Å, 2 In at 3.56 Å and 4 Fr at 4.03 Å", "Sb": "2 In at 2.91 Å, 2 Li at 3.01 Å and 5 Fr (2 at 3.86, 2 at 3.89 and 1 at 4.20 Å) [1 more Fr at 4.68 Å]"}, "lowest_mixture_of_other_formulas": [{"formula": "Fr3InSb2", "space_group": "Ibam", "share_of_atoms": 0.521, "formation_energy_eV_per_atom": -0.546, "structure_is_by_analogy": true}, {"formula": "Fr2In2Sb3", "space_group": "P2_1/c", "share_of_atoms": 0.243, "formation_energy_eV_per_atom": -0.489, "structure_is_by_analogy": true}, {"formula": "Li3Sb", "space_group": "P6_3/mmc", "share_of_atoms": 0.222, "formation_energy_eV_per_atom": -0.729, "structure_is_from": "the Materials Project"}, {"formula": "FrIn3", "space_group": "I-4m2", "share_of_atoms": 0.014, "formation_energy_eV_per_atom": -0.252, "structure_is_by_analogy": true}], "energy_above_that_mixture_meV_per_atom": -55}, "notes_on_the_results": {"notes": ["The formation energy is relative to bcc Fr (a calculated form, as the solid has never been made), bcc Li, fcc In and rhombohedral Sb.", "The relaxed crystal is itself among the listed phases, one built by analogy with a form of Cs₂LiInSb₂.", "No moments survive from a start with parallel spins.", "The band gap is indirect, from the zone-boundary point k = (0, 1, 0) to Γ. The least direct gap lies at Γ. Here k is in the reciprocal axes of the conventional cell."]}, "run_times": {"relaxation_and_ground_state": ["The learned potential PET-MAD, first guess at the structure, which DFT may not use (12 atoms): 9 s on 4 vCPUs (AMD EPYC).", "r²SCAN+rVV10 single point, 2 runs (12 atoms): 55 s (32 k-points) and 2.1 min (24 k-points, spin-polarised) on 4 vCPUs (Intel Xeon).", "r²SCAN+rVV10 relaxation, 2 runs (12 atoms): 38 s (120 k-points, 2 steps) and 2.0 min (48 k-points, 7 steps) on 16 vCPUs (Intel Xeon).", "r²SCAN+rVV10 single point with band energies, 2 runs (12 atoms, 72 k-points): 20 s (bands at 32 k-points) and 35 s (bands at 78 k-points) on 16 vCPUs (Intel Xeon).", "r²SCAN+rVV10 single point with band energies, 2 runs (12 atoms, 72 k-points, bands at 7 k-points): 63 to 66 s each on 4 vCPUs (Intel Xeon).", "r²SCAN+rVV10+SOC single point with band energies, 2 runs (12 atoms, 32 k-points): 94 s (bands at 11 k-points) and 14 min (with a search for the band edges over many further k-points) on 16 vCPUs (Intel Xeon).", "Together these used 5.4 vCPU-hours."]}}